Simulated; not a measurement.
{"formula": "YCrGeO5", "space_group": "Pbam", "property": "magnetic ordering temperature, exchange couplings and magnons", "method": {"name": "r²SCAN linear response, with a classical Monte Carlo", "program": "The DFT code and UppASD 6.0.2"}, "notes": ["The spins are turned slightly, with all the electrons free to relax, and the energy is mapped on E = −Σ J e·e over pairs of unit vectors, so a positive J favours parallel spins.", "The magnons are from linear spin-wave theory without anisotropy.", "The response leaves out the U with which the crystal was relaxed.", "The Curie–Weiss temperature is much rougher than an ordering temperature, and can have the wrong sign where couplings compete.", "A coupling's neighbours are the number of such pairs that an atom of its first site has, on average.", "With the same couplings, quantum spins S would have mean-field and Curie–Weiss temperatures (S + 1)/S times as large as these classical ones.", "The remaining notes are on the crystal's structure and ground state.", "In our tests on oxides, the gap in r²SCAN with a U missed measured ones by 0.5 eV on average, and was about as often too wide as too narrow.", "r²SCAN+U can choose the wrong magnetic order, or give one to a crystal that really has none."], "structure": {"cell": {"a": 7.365, "b": 8.424, "c": 5.688}, "sites": [["Y", "4g", 0.1447, 0.3259, 0], ["Cr", "4e", 0, 0, 0.2522], ["Ge", "4h", 0.1136, 0.644, 0.5], ["O", "4f", 0, 0.5, 0.2872], ["O", "4g", 0.1693, 0.0556, 0], ["O", "4h", 0.1622, 0.0768, 0.5], ["O", "8i", 0.1056, 0.783, 0.252]], "relaxed_in": "r²SCAN+U (U = 1 eV on Cr)", "starting_structure": "a calculated one from the Materials Project"}, "values": {"neel_temperature_K": 34, "mean_field_temperature_K": 207, "curie_weiss_temperature_K": -206, "model_keeps_the_order": true, "magnon_bandwidth_meV": 27, "fastest_magnon_speed_km_per_s": 11, "slowest_magnon_speed_km_per_s": 3.6, "mean_spins_with_what_they_induce_μB": {"Cr": 2.94}, "chief_couplings": [{"pair": "Cr–Cr", "distance_Å": 2.82, "neighbours": 1, "spins": "opposed", "J_meV": -44.0}, {"pair": "Cr–Cr", "distance_Å": 2.87, "neighbours": 1, "spins": "opposed", "J_meV": -8.3}, {"pair": "Cr–Cr", "distance_Å": 5.59, "neighbours": 4, "spins": "parallel", "J_meV": 0.17}]}, "ground_state": {"method": "r²SCAN+U", "program": "dft", "energy_above_hull_meV_per_atom": 0, "magnetic_order": "antiferromagnetic"}, "notes_on_the_results": {"notes": ["In this calculation it is an insulator.", "All of one atom's couplings add up to: Cr +53.4 meV. In such a sum each counts as positive where it favours this order. The model fades them out between 7 and 14 Å, and each sum is of the faded ones, though the chief couplings are given whole. In the model, parallel spins lie 53 meV per spin above this order, with the structure held.", "In the model this order is stable against every small turn, so no spiral, canting or other order lies lower.", "The response is on a k-mesh of 60 points, with a smearing of 0.05 eV.", "For Cr, Mn, Fe and Ni, r²SCAN's couplings are usually too strong (judging by Alaei et al., arXiv:2504.15764). Classical spins order too low, which partly hides that in the temperature."]}, "run_times": {"this_property": ["r²SCAN single point (32 atoms, 48 k-points, spin-polarised, light settings): 15 s on 16 vCPUs (AMD EPYC).", "r²SCAN single point with exchange couplings (32 atoms, 60 k-points, spin-polarised): 5.5 min on 16 vCPUs (Intel Xeon).", "UppASD, classical Heisenberg Monte Carlo temperature scan with the model's ground state and spin waves (4 spins and 256 couplings per cell, supercells of some thousands of spins): 2.6 min on 2 vCPUs (AMD EPYC).", "Together these used 98 vCPU-minutes."]}}